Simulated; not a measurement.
{"formula": "Sr3TeO6", "space_group": "R-3", "property": "effective masses", "method": {"name": "r²SCAN without spin–orbit coupling or phonons, as the bare bands' conductivity masses, averaged over each edge's carriers at 300 K", "program": "The DFT code and BoltzTraP2 26.3.1", "known_error": "We have no test on bands as narrow as its holes', whose masses depend strongly on the functional, and whose real carriers often hop as small polarons, while in our tests the electrons' masses of 12 semiconductors were 8% off HSE06's."}, "notes": ["A carrier's mass is the harmonic mean over directions.", "The distance to the next band is the least at one k-point, among the states within 0.1 eV of the edge.", "Coordinates of k are in the reciprocal axes of the conventional cell.", "The remaining notes are on the crystal's structure and ground state.", "The gap in r²SCAN is typically 20 to 30% too narrow, by our tests."], "caution": "The crystal's structure or ground state is in some doubt; see the notes after the results.", "structure": {"cell": {"a": 9.868, "c": 11.546}, "sites": [["Sr", "18f", 0.0375, 0.2689, 0.2088], ["Te", "3a", 0, 0, 0], ["Te", "3b", 0, 0, 0.5], ["O", "18f", 0.0251, 0.1705, 0.9012], ["O", "18f", 0.0264, 0.1769, 0.4072]], "relaxed_in": "r²SCAN", "starting_structure": "a calculated one from the Alexandria database"}, "values": {"electron_mass_mₑ": 0.53, "electron_masses_by_direction_mₑ": {"in the ab plane": 0.49, "along c": 0.67}, "electron_density_of_states_mass_mₑ": 0.53, "effective_density_of_conduction_states_at_300_K_per_cm3": 9.6e+18, "conduction_bottom_at": "Γ", "distance_to_the_next_conduction_band_eV": 0.96, "hole_mass_mₑ": 4.5, "hole_masses_by_direction_mₑ": {"in the ab plane": 4.1, "along c": 5.5}, "hole_density_of_states_mass_mₑ": 10, "effective_density_of_valence_states_at_300_K_per_cm3": 8.1e+20, "valence_top_at": "zone-boundary point k = (0.5, 0.5, 0)", "distance_to_the_next_valence_band_eV": 0.0}, "ground_state": {"method": "r²SCAN", "program": "dft", "energy_above_hull_meV_per_atom": 37, "magnetic_order": "none"}, "notes_on_the_results": {"notes": ["The remaining notes are on the crystal's structure and ground state.", "The crystal lies 37 meV per atom above another structure of this formula, a measured one (COD 8104520) in space group P-1."]}, "run_times": {"this_property": ["r²SCAN single point with band energies, 5 runs (20 atoms, 32 k-points): from 8 s (bands at 35 k-points) to 26 s (bands at 320 k-points) on 16 vCPUs (Intel Xeon), summing to 1.7 min.", "BoltzTraP2, band interpolation and Boltzmann transport (20 atoms, 7 bands, 531 irreducible k-points): 7 s on 4 vCPUs (AMD EPYC).", "Together these used 28 vCPU-minutes."]}}